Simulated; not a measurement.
{"formula": "VIr2Pt", "space_group": "Ama2", "property": "magnetic ground state among collinear orders", "method": {"name": "r²SCAN", "program": "dft", "known_error": "On metals of V to Ni other than oxides and halides in our tests, it told rightly whether a magnet has a net moment or is an antiferromagnet in 82 of 96, made strong magnets' net moments 14% too large on average, and gave moments to 13 of 22 that have no magnetic order. Its competing phases and elements may have used any of our builds. Put on one zero, their energies agreed within 0.13 meV per atom in nine of ten, but about one magnetic run in fifty ended in another state."}, "notes": ["The values leave out spin–orbit coupling."], "structure": {"cell": {"a": 4.359, "b": 9.467, "c": 5.437}, "sites": [["V", "4b", 0.25, 0.1692, 0], ["Ir", "4b", 0.25, 0.1683, 0.4928], ["Ir", "4b", 0.25, 0.4174, 0.7461], ["Pt", "4b", 0.25, 0.4151, 0.2503]], "relaxed_in": "r²SCAN", "starting_structure": "a calculated one from the Open Quantum Materials Database"}, "values": {"magnetic_order": "none", "kind_of_order_is_decided_in_this_method": true, "net_moment_μB_per_formula_unit": 0.0}, "ground_state": {"method": "r²SCAN", "program": "dft", "energy_above_hull_meV_per_atom": 44}, "notes_on_the_results": {"notes": ["No lower state came from starting with parallel or opposed spins."]}}